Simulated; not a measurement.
{"formula": "TlSnSbO6", "space_group": "P4_2nm", "property": "spin–orbit splittings at the band edges", "method": {"name": "r²SCAN with spin–orbit coupling", "program": "dft", "known_error": "In our tests on 11 semiconductors with no atom heavier than tellurium, r²SCAN's split-off energies were typically 5% under the measured ones (in Carrier and Wei, arXiv:cond-mat/0403409), while its gaps are usually too narrow, and its spin splittings have had only one test against measurement (Sakano et al., arXiv:1205.3005)."}, "notes": ["The bands, and so the gap, were made self-consistent with spin–orbit coupling, with no atom moved.", "The remaining notes are on the crystal's structure and ground state.", "The gap of an oxide of Zn, Cd, In or tetravalent Sn in r²SCAN is often half the real one."], "structure": {"cell": {"a": 4.836, "c": 9.74}, "sites": [["Tl", "2a", 0, 0, 0], ["Sn", "2a", 0, 0, 0.3316], ["Sb", "2a", 0, 0, 0.667], ["O", "4c", 0.1792, 0.1792, 0.5044], ["O", "4c", 0.1986, 0.1986, 0.8164], ["O", "4c", 0.2084, 0.2084, 0.1776]], "relaxed_in": "r²SCAN", "starting_structure": "a calculated one from the Alexandria database"}, "values": {"r²SCAN_gap_without_the_coupling_eV": 0.7, "r²SCAN_gap_with_the_coupling_eV": 0.72, "valence_top_at": "Γ", "conduction_bottom_at": "Γ", "valence_spin_splitting_meV": 0, "valence_spin_splitting_coefficient_α_eV_Å": "under 0.05", "conduction_spin_splitting_meV": 0, "conduction_spin_splitting_coefficient_α_eV_Å": "under 0.05"}, "ground_state": {"method": "r²SCAN", "program": "dft", "energy_above_hull_meV_per_atom": 25, "magnetic_order": "none"}, "notes_on_the_results": {"notes": ["Without the coupling, neither edge is a threefold level that lies clear of the other bands, so no split-off energy is given.", "Spins at the valence edge: the band's two branches lie within 1 meV of each other. Near Γ they have no splitting that is linear in k, or one with a coefficient under 0.05 eV Å.", "Spins at the conduction edge: the band's two branches lie within 1 meV of each other. Near Γ they have no splitting that is linear in k, or one with a coefficient under 0.05 eV Å."]}, "run_times": {"this_property": ["r²SCAN+SOC single point with band energies (18 atoms, 64 k-points, with a search for the band edges over many further k-points): 2.2 min on 16 vCPUs (Intel Xeon)."]}}